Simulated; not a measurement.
{"formula": "SnNTe", "space_group": "P2_1/c", "property": "effective masses", "method": {"name": "r²SCAN+rVV10 without spin–orbit coupling or phonons, as the bare bands' conductivity masses, averaged over each edge's carriers at 300 K", "program": "The DFT code and BoltzTraP2 26.3.1", "known_error": "In our tests against HSE06 with spin–orbit coupling, r²SCAN's mean masses were 8% off for the electrons of 12 semiconductors and 13% off for the holes of nine, which were mostly too light."}, "notes": ["The layers lie in the bc plane.", "A carrier's mass is the harmonic mean over directions.", "The distance to the next band is the least at one k-point, among the states within 0.1 eV of the edge.", "Spin–orbit coupling on its heavy atoms can change the masses markedly.", "Coordinates of k are in the reciprocal axes of the conventional cell.", "The remaining notes are on the crystal's structure and ground state.", "Without spin–orbit coupling, a narrow gap in r²SCAN+rVV10 of a compound of Sb, Te, Hg or Tl can be too wide as well as too narrow.", "With spin–orbit coupling a gap in r²SCAN+rVV10 is usually too narrow, so it needn't be nearer the real one than the gap without."], "values": {"electron_mass_mₑ": 0.17, "electron_masses_by_direction_mₑ": {"along b": 0.11, "along c": 0.13, "normal to the bc plane": 2.4}, "electron_mass_within_layers_mₑ": 0.12, "electron_density_of_states_mass_mₑ": 2.8, "effective_density_of_conduction_states_at_300_K_per_cm3": 1.2e+20, "conduction_bottom_at": "near k = (0.39, 0, −0.17)", "distance_to_the_next_conduction_band_eV": 0.0, "hole_mass_mₑ": 0.09, "hole_masses_by_direction_mₑ": {"along b": 0.059, "along c": 0.062, "normal to the bc plane": 8.1}, "hole_mass_within_layers_mₑ": 0.06, "hole_density_of_states_mass_mₑ": 0.55, "effective_density_of_valence_states_at_300_K_per_cm3": 1e+19, "valence_top_at": "near k = (0.21, 0, −0.19)", "distance_to_the_next_valence_band_eV": 0.8}, "structure": {"cell": {"a": 9.762, "b": 4.502, "c": 9.012, "beta": 102.69}, "sites": [["Sn", "4e", 0.1399, 0.2483, 0.4075], ["N", "4e", 0.4854, 0.0978, 0.9638], ["Te", "4e", 0.1641, 0.7505, 0.164]], "relaxed_in": "r²SCAN+rVV10", "starting_structure": "a calculated one from the Alexandria database"}, "ground_state": {"method": "r²SCAN+rVV10", "program": "dft", "energy_above_hull_meV_per_atom": 77, "magnetic_order": "none"}, "notes_on_the_results": {"notes": ["The conduction band comes within 0.02 eV of its bottom at a point near k = (0.21, 0, −0.19) too.", "The interpolation failed our checks on a uniform k-mesh of 150 points, so these masses are from one of 378, with any finer points near the band edges."]}, "run_times": {"this_property": ["r²SCAN+rVV10 single point with band energies, 12 runs (12 atoms, 72 k-points): from 7 s (bands at 48 k-points) to 44 s (bands at 727 k-points) on 16 vCPUs, summing to 5.1 min.", "r²SCAN+rVV10 single point with band energies, 2 runs (12 atoms, 72 k-points, bands at 2 k-points): 13 to 16 s each on 4 vCPUs (AMD EPYC).", "BoltzTraP2, band interpolation and Boltzmann transport (12 atoms, 6 bands, 822 irreducible k-points): 28 s on 4 vCPUs (AMD EPYC).", "BoltzTraP2, band interpolation and Boltzmann transport (12 atoms, 6 bands, 2,347 irreducible k-points): 1.7 min on 32 vCPUs (AMD EPYC).", "Together these used 2.3 vCPU-hours."]}}